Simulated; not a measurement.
{"formula": "Sc2MgRh3", "space_group": "P-3m1", "property": "electric field gradients and quadrupole couplings", "method": {"name": "r²SCAN", "program": "dft", "known_error": "In our tests on 74 crystals, 83 quadrupole couplings of various elements lay typically 10% from the measured ones, and within 25% four times in five, though small ones can be far off."}, "notes": ["The gradients are for atoms at rest. Vzz is the tensor's principal value of largest size. A coupling is the size of eQVzz/h, for the isotope's tabulated quadrupole moment Q (Stone, IAEA, INDC(NDS)-0833, 2021). A site's number counts its element's sites in the structure's order."], "caution": "Some of these results are doubtful; see the notes after them.", "values": {"sites": {"Sc1": {"Vzz_1e21_V_per_m2": 0.06, "asymmetry": 0.0, "Vzz_axis": "along c (towards a neighbouring Rh)", "isotope": "45Sc", "quadrupole_coupling_size_MHz": 0.295, "highest_NQR_line_MHz": 0.063}, "Sc2": {"Vzz_1e21_V_per_m2": 0.56, "asymmetry": 0.0, "Vzz_axis": "along c (towards a neighbouring Rh)", "isotope": "45Sc", "quadrupole_coupling_size_MHz": 2.96, "highest_NQR_line_MHz": 0.634}, "Sc3": {"Vzz_1e21_V_per_m2": -0.15, "asymmetry": 0.0, "Vzz_axis": "along c (towards a neighbouring Rh)", "isotope": "45Sc", "quadrupole_coupling_size_MHz": 0.772, "highest_NQR_line_MHz": 0.165}, "Mg": {"Vzz_1e21_V_per_m2": -0.03}, "Rh1": {"Vzz_1e21_V_per_m2": 3.41, "asymmetry": 0.0}, "Rh2": {"Vzz_1e21_V_per_m2": 1.45, "asymmetry": 0.0}, "Rh3": {"Vzz_1e21_V_per_m2": -3.86, "asymmetry": 0.0}}}, "structure": {"cell": {"a": 4.483, "c": 10.973}, "sites": [["Sc", "1a", 0, 0, 0], ["Sc", "1b", 0, 0, 0.5], ["Sc", "2d", "1/3", "2/3", 0.1754], ["Mg", "2d", "1/3", "2/3", 0.665], ["Rh", "2c", 0, 0, 0.2492], ["Rh", "2d", "1/3", "2/3", 0.4181], ["Rh", "2d", "1/3", "2/3", 0.9176]], "relaxed_in": "r²SCAN", "starting_structure": "a calculated one from the Alexandria database"}, "ground_state": {"method": "r²SCAN", "program": "dft", "energy_above_hull_meV_per_atom": 6, "magnetic_order": "none"}, "notes_on_the_results": {"notes": ["At Sc1, a coarser mesh of k-points changes the gradient by 50%.", "At Sc3, a coarser mesh of k-points changes the gradient by 18%.", "At Mg, Rh1, Rh2 and Rh3, a coarser mesh of k-points may change the gradient by up to a quarter, or by 0.04 × 10²¹ V/m² where it is small.", "At Mg the asymmetry comes out as 0.00, and 25Mg's coupling and highest NQR line as 0.127 and 0.038 MHz. Only Vzz is given as a value, and it shows only that the gradient is near zero, since in a metal so small a one may be mostly the k-mesh's noise.", "The remaining notes are on the crystal's structure and ground state.", "The crystal lies 6 meV per atom above another structure of this formula, one built by analogy with a form of Sc₂Rh₃Cd, in space group P-3m1 too but with its atoms arranged differently."]}, "run_times": {"this_property": ["r²SCAN single point with electric field gradients (12 atoms, 1,125 k-points): 10 s on 16 vCPUs (Intel Xeon).", "r²SCAN single point with electric field gradients (12 atoms, 605 k-points): 24 s on 4 vCPUs (AMD EPYC).", "Together these used 4.3 vCPU-minutes."]}}